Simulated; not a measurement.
{"formula": "Tl2AlF5", "space_group": "Cmcm", "property": "surface energy and band edges", "of": {"face": "(1 1 0)", "termination": "half a plane of Tl, with 2 F at 1.85 Å beneath it as cut"}, "method": {"name": "r²SCAN on a slab, with HSE06 for the band edges that are marked so", "program": "dft", "known_error": "In our tests on ten faces, ionisation energies were on average 0.4 eV off in HSE06 and 0.8 in r²SCAN, and up to 1.1 and 1.7 too low (MgO), and seven faces' affinities 0.3 and 0.4 eV off on average, and up to 0.9 and 1.2; the surface energy is untested."}, "notes": ["The cut leaves half of one plane on each side, and a face that ends in a whole plane can have very different values.", "The cut breaks 21.5 Tl–F (2.93 to 3.10 Å) bonds per nm², for the two new faces together.", "The slab is bare and stoichiometric. A learned potential (PET-OMat) chose its cut and starting positions, from which r²SCAN relaxed it, with its middle held. A reconstruction may have been missed.", "The remaining notes are on the crystal's structure and ground state.", "Without spin–orbit coupling, the gap in r²SCAN of a halide of Tl or Pb is typically about 10% too narrow.", "With spin–orbit coupling a gap in r²SCAN is usually too narrow, so it needn't be nearer the real one than the gap without."], "caution": "Some of these results are doubtful; see the notes after them.", "values": {"surface_energy_J_per_m2": 0.1, "ionisation_energy_eV": 6.37, "electron_affinity_eV": 2.11, "ionisation_energy_hse06_eV": 6.72, "electron_affinity_hse06_eV": 1.81, "gap_at_face_eV": 4.25, "tensile_surface_stress_averaged_over_directions_N_per_m": 0.5, "outer_atoms_move_out_from_slab_middle_A": {"Tl": -0.25}}, "structure": {"cell": {"a": 8.831, "b": 8.831, "c": 7.456}, "sites": [["Tl", "8g", 0.2494, 0.252, 0.25], ["Al", "4a", 0, 0, 0], ["F", "4c", 0, 0.0042, 0.25], ["F", "8e", 0.203, 0, 0], ["F", "8f", 0, 0.203, 0.5048]], "relaxed_in": "r²SCAN", "starting_structure": "a measured one from the Crystallography Open Database", "slab": {"atoms": 48, "thickness_A": 18.7, "surface_cell": {"a": 6.24, "b": 7.46, "gamma": 90.0}}}, "ground_state": {"method": "r²SCAN", "program": "dft", "energy_above_hull_meV_per_atom": 12, "magnetic_order": "none"}, "notes_on_the_results": {"notes": ["The face is weakly bound and r²SCAN lacks long-range dispersion forces, so its surface energy may be too low.", "The values leave out spin–orbit coupling, which takes the crystal's gap from 4.25 to 4.11 eV, and can move both band edges.", "The remaining notes are on the crystal's structure and ground state.", "The crystal's relaxation moved far from the starting structure.", "Its volume ends 6% smaller and its cell's b ends 12% shorter than in the measured structure from which it began, which is beyond the usual error.", "The crystal's structure is within 0.1 Å of space group P4/mmm."]}, "run_times": {"this_property": ["The learned potential PET-OMat, first guess at the structure, which DFT may not use (16 atoms): 10 s on 4 vCPUs (AMD EPYC).", "The learned potential PET-OMat, screening and relaxations of candidate slabs, 3 runs (at most 128 atoms): from 52 s (1 face) to 13 min (12 faces) on 16 vCPUs, summing to 16 min.", "r²SCAN relaxation in a fixed cell, 9 runs (cell with vacuum): from 17 s (48 atoms, 6 k-points, 4 steps) to 38 s (48 atoms, 6 k-points, 11 steps) on 16 vCPUs (Intel Xeon), summing to 4.1 min.", "r²SCAN single point, 9 runs (cell with vacuum): from 9 s (32 atoms, 12 k-points) to 29 s (80 atoms, 9 k-points) on 16 vCPUs (Intel Xeon), summing to 2.7 min.", "r²SCAN single point, 7 runs: from 16 s (16 atoms, 48 k-points) to 57 s (48 atoms, 4 k-points, cell with vacuum) on 4 vCPUs (Intel Xeon), summing to 4.2 min.", "r²SCAN single point with band energies, 4 runs (bands at 16 k-points, cell with vacuum): from 41 s (48 atoms, 12 k-points) to 69 s (80 atoms, 9 k-points) on 16 vCPUs (Intel Xeon), summing to 3.5 min.", "r²SCAN single point with band energies, 2 runs (16 atoms, bands at 1 k-point): 12 s (3×3×3 k-mesh) and 15 s (32 k-points) on 4 vCPUs (Intel Xeon).", "HSE06 single point with band energies (16 atoms, 3×3×3 k-mesh, bands at 1 k-point): 18 s on 16 vCPUs (AMD EPYC).", "HSE06 single point, 4 runs (4 k-points, cell with vacuum): from 24 s (32 atoms) to 1.7 min (48 atoms) on 16 vCPUs (Intel Xeon), summing to 5.0 min.", "Together these used 8.6 vCPU-hours.", "These runs were for 5 cuts of its faces together."]}}